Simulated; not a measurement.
{"formula": "Cs2RbRhCl6", "space_group": "Fm-3m", "property": "electric field gradients and quadrupole couplings", "method": {"name": "r²SCAN+rVV10", "program": "dft", "known_error": "In our tests on 74 crystals, 83 quadrupole couplings of various elements lay typically 10% from the measured ones, and within 25% four times in five, though small ones can be far off."}, "notes": ["The gradients are for atoms at rest. Vzz is the tensor's principal value of largest size. A coupling is the size of eQVzz/h, for the isotope's tabulated quadrupole moment Q (Stone, IAEA, INDC(NDS)-0833, 2021).", "The remaining notes are on the crystal's structure and ground state.", "In our tests on compounds of Rh, Ir, Pd, Pt or Au with oxygen or a halogen, the gap in r²SCAN+rVV10 was typically 30 to 50% narrower than HSE06's, which may itself be too wide."], "values": {"sites": {"Cs": {"Vzz_1e21_V_per_m2": 0.0}, "Rb": {"Vzz_1e21_V_per_m2": 0.0}, "Rh": {"Vzz_1e21_V_per_m2": 0.0}, "Cl": {"Vzz_1e21_V_per_m2": 17.9, "asymmetry": 0.0, "Vzz_axis": "along ⟨100⟩ (towards a neighbouring Rh)", "isotope": "35Cl", "quadrupole_coupling_size_MHz": 35.3, "highest_NQR_line_MHz": 17.7}}}, "structure": {"cell": {"a": 10.718}, "sites": [["Cs", "8c", 0.25, 0.25, 0.25], ["Rb", "4a", 0, 0, 0], ["Rh", "4b", 0.5, 0.5, 0.5], ["Cl", "24e", 0.2815, 0, 0]], "relaxed_in": "r²SCAN+rVV10", "starting_structure": "a calculated one from the Alexandria database"}, "ground_state": {"method": "r²SCAN+rVV10", "program": "dft", "energy_above_hull_meV_per_atom": 12, "magnetic_order": "none"}, "notes_on_the_results": {"notes": ["Among the atoms of Cl, Vzz lies along 3 different directions.", "By Löwdin's projections, Cl's p orbital along the axis of Vzz holds 1.63 electrons, and the two across it 1.91 each on average. These counts move charge from anions to cations, so they compare only between sites with like neighbours, and to about 0.03 electron. In our tests such counts followed large changes of a gradient, but not always those of about 10%."]}, "run_times": {"this_property": ["r²SCAN+rVV10 single point with electric field gradients (10 atoms, 5×5×5 k-mesh): 18 s on 4 vCPUs (Intel Xeon).", "r²SCAN+rVV10 single point (10 atoms, 5×5×5 k-mesh): 21 s on 4 vCPUs (Intel Xeon).", "Together these used 2.6 vCPU-minutes."]}}